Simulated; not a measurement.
{"formula": "MnNiGa2", "space_group": "P4/mmm", "property": "plasma frequency and Fermi velocity", "method": {"name": "r²SCAN", "program": "The DFT code and BoltzTraP2 26.3.1", "known_error": "In our tests on 28 metals, its plasma frequencies missed the measured ones by 13% in the median and were mostly too high, most of all in the magnets Fe and FeSn, at 1.7 and 2.6 times the measured."}, "notes": ["BoltzTraP2 interpolated the bands from 355 irreducible k-points. The sums over the Fermi surface are at 300 K, without spin–orbit coupling. The plasma frequency is Drude's, unscreened. All electrons are taken to have one mean free path λ, which isn't calculated. Correlations that make electrons heavier are left out.", "These are the figures of the magnetic order that is given, and can change much with that order.", "The remaining notes are on the crystal's structure and ground state.", "r²SCAN can give a metal moments that are too large, or that the real one lacks, and can choose the wrong order."], "structure": {"cell": {"a": 2.775, "c": 6.706}, "sites": [["Mn", "1a", 0, 0, 0], ["Ni", "1b", 0, 0, 0.5], ["Ga", "2h", 0.5, 0.5, 0.2693]], "relaxed_in": "r²SCAN", "starting_structure": "a calculated one from the Alexandria database"}, "values": {"plasma_frequency_eV": 5.58, "rms_fermi_velocity_1e5_m_per_s": 5.91, "resistivity_times_mean_free_path_1e-16_ohm_m2": 10.3, "lowest_plasma_frequency_eV": 5.02, "highest_plasma_frequency_eV": 6.57, "resistivity_times_mean_free_path_along_best_axis_1e-16_ohm_m2": 9.38, "resistivity_times_mean_free_path_along_worst_axis_1e-16_ohm_m2": 10.8, "spin_polarisation_of_current_percent": 34}, "ground_state": {"method": "r²SCAN", "program": "dft", "energy_above_hull_meV_per_atom": 62, "magnetic_order": "ferromagnetic"}, "notes_on_the_results": {"notes": ["The plasma frequency is 5.02 eV in the ab plane and 6.57 along c, with a root mean square of 5.58.", "The resistivity times λ is 10.8 × 10⁻¹⁶ Ω m² in the ab plane and 9.38 along c, with a harmonic mean of 10.3.", "The mean plasma frequency is 4.57 eV for the majority spin and 3.20 eV for the minority spin, which add in squares. In these sums the two spins have 0.24 and 0.20 states per eV and atom, with root-mean-square velocities of 6.62 and 4.97 × 10⁵ m/s. With one relaxation time, the current's spin polarisation is 34%, in favour of the majority spin."]}, "run_times": {"this_property": ["r²SCAN single point with band energies, 3 runs (4 atoms, 4,056 k-points, spin-polarised): from 7 s (bands at 147 k-points) to 12 s (bands at 320 k-points) on 16 vCPUs (AMD EPYC), summing to 26 s.", "BoltzTraP2, band interpolation and Boltzmann transport, 2 runs (4 atoms): 13 s (6 bands, 147 irreducible k-points) and 15 s (7 bands, 355 irreducible k-points) on 4 vCPUs (Intel Xeon).", "Together these used 8.8 vCPU-minutes."]}}